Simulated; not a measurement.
{"formula": "TiCoAs", "space_group": "Pnma", "property": "vacancy", "of": {"defect": "Co vacancy", "charge": 0}, "method": {"name": "r²SCAN supercell, relaxed in a fixed cell", "program": "dft", "known_error": "In 25 pure metals the vacancy's energy was 0.3 eV from the measured one on average and up to 1.1 eV off; no alloy or metallic compound was checked, and of magnetic compounds only two oxides, whose O vacancies were 0.3 and 0.9 eV too high."}, "notes": ["It is in a supercell of 48 atoms that repeats every 9.3 Å.", "In the compound the chemical potential of Co is at most its element's, and wherever it is lower, the vacancy costs less by as much.", "The remaining notes are on the crystal's structure and ground state.", "r²SCAN puts the magnetic metals Cr, Fe and Co too low in energy beside many of their compounds, so one that has been made can seem unstable, most of all where that element is among its competing phases."], "structure": {"cell": {"a": 6.2, "b": 3.679, "c": 6.989}, "sites": [["Ti", "4c", 0.0242, 0.25, 0.1846], ["Co", "4c", 0.1362, 0.25, 0.5623], ["As", "4c", 0.2614, 0.25, 0.8803]], "relaxed_in": "r²SCAN", "starting_structure": "a calculated one from the Materials Cloud three-dimensional crystals database, as copied in the data set Massive Atomic Diversity"}, "values": {"formation_energy_with_its_atom_put_in_its_element_eV": 0.59, "the_same_with_no_atom_moved_eV": 0.75, "element_as": "ferromagnetic fcc Co (space group Fm-3m, lower in r²SCAN than its usual form)", "change_of_net_moment_muB": 0.0}, "ground_state": {"method": "r²SCAN", "program": "dft", "energy_above_hull_meV_per_atom": 95, "magnetic_order": "none"}, "notes_on_the_results": {"notes": ["Relaxing moves the nearest atoms: 4 As by 0.09 Å inwards on average; 2 Co by 0.04 Å outwards; 3 Ti by 0.01 Å inwards on average.", "A learned potential (PET-OMat) gave DFT its first guess, and found no other low minimum by pushing the atoms around this vacancy.", "The remaining notes are on the crystal's structure and ground state.", "The crystal lies 95 meV per atom above another structure of this formula, one built by analogy with a form of TiCoSb, in space group F-43m."]}, "run_times": {"this_property": ["The learned potential PET-OMat, relaxations of a supercell with a vacancy (47 atoms, 1 defect position): 26 s on 16 vCPUs (AMD EPYC).", "r²SCAN relaxation in a fixed cell, 2 runs (3×3×3 k-mesh): 65 s (48 atoms, 4 steps) and 98 s (47 atoms, 5 steps) on 16 vCPUs (Intel Xeon).", "r²SCAN single point, 5 runs: from 38 s (12 atoms, 864 k-points) to 6.1 min (47 atoms, 3×3×3 k-mesh, spin-polarised) on 16 vCPUs (Intel Xeon), summing to 16 min.", "r²SCAN single point (12 atoms, 108 k-points): 19 s on 4 vCPUs (Intel Xeon).", "Together these used 5.1 vCPU-hours.", "Its runs, timed or not, include those on the perfect crystal, but not any shared ones behind its element's energy."]}}